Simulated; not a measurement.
{"formula": "Ti2Co21B6", "space_group": "Fm-3m", "property": "electric field gradients and quadrupole couplings", "method": {"name": "r²SCAN", "program": "dft", "known_error": "In our tests on 74 crystals, none a known magnet or with a U, 83 quadrupole couplings lay typically 10% from the measured ones, but small ones can be far off, and in four salts with nearly degenerate d orbitals Fe's Mössbauer splittings were mostly 1.6 to 3 times too large."}, "notes": ["The gradients are for atoms at rest. Vzz is the tensor's principal value of largest size. A coupling is the size of eQVzz/h, for the isotope's tabulated quadrupole moment Q (Stone, IAEA, INDC(NDS)-0833, 2021). A site's number counts its element's sites in the structure's order.", "The gradients are those of the magnetic state, whose order, uneven filling of the orbitals or slight distortion can give a site a gradient or an asymmetry that the structure's symmetry forbids. Where it makes a site's atoms differ, the largest is given. An NQR line leaves out the hyperfine field of that order, which would split it.", "The remaining notes are on the crystal's structure and ground state.", "r²SCAN puts the magnetic metals Cr, Fe and Co too low in energy beside many of their compounds, so one that has been made can seem unstable, most of all where that element is among its competing phases.", "r²SCAN can give a metal moments that are too large, or that the real one lacks, and can choose the wrong order."], "caution": "Some of these results are doubtful; see the notes after them.", "values": {"sites": {"Ti": {"Vzz_1e21_V_per_m2": 0.0}, "Co1": {"Vzz_1e21_V_per_m2": 0.0}, "Co2": {"Vzz_1e21_V_per_m2": 0.97, "asymmetry": 0.0, "isotope": "59Co", "quadrupole_coupling_size_MHz": 9.81, "highest_NQR_line_MHz": 2.1}, "Co3": {"Vzz_1e21_V_per_m2": 5.38, "asymmetry": 0.63, "isotope": "59Co", "quadrupole_coupling_size_MHz": 54.6, "highest_NQR_line_MHz": 11.2}, "B": {"Vzz_1e21_V_per_m2": 0.35, "asymmetry": 0.0, "Vzz_axis": "along ⟨100⟩", "isotope": "11B", "quadrupole_coupling_size_MHz": 0.343, "highest_NQR_line_MHz": 0.171}}}, "structure": {"cell": {"a": 10.417}, "sites": [["Ti", "8c", 0.25, 0.25, 0.25], ["Co", "4a", 0, 0, 0], ["Co", "32f", 0.3823, 0.3823, 0.3823], ["Co", "48h", 0, 0.1715, 0.1715], ["B", "24e", 0.2747, 0, 0]], "relaxed_in": "r²SCAN", "starting_structure": "a calculated one from the Materials Project"}, "ground_state": {"method": "r²SCAN", "program": "dft", "energy_above_hull_meV_per_atom": 50, "magnetic_order": "ferromagnetic"}, "notes_on_the_results": {"notes": ["Among the atoms of B, Vzz lies along 3 different directions.", "By Löwdin's projections, B's p orbital along the axis of Vzz holds 0.97 electrons, and the two across it 1.02 each on average. These counts move charge from anions to cations, so they compare only between sites with like neighbours, and to about 0.03 electron. In our tests an imbalance of under 0.2 electron followed the gradient poorly.", "At Co2 and Co3, a coarser mesh of k-points may change the gradient by up to a quarter, or by 0.04 × 10²¹ V/m² where it is small."]}, "run_times": {"this_property": ["r²SCAN single point with electric field gradients, 2 runs (29 atoms, spin-polarised): 42 s (6×6×6 k-mesh) and 54 s (7×7×7 k-mesh) on 16 vCPUs (AMD EPYC).", "r²SCAN single point (29 atoms, 7×7×7 k-mesh, spin-polarised): 57 s on 16 vCPUs (AMD EPYC).", "Together these used 41 vCPU-minutes."]}}